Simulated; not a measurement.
{"formula": "MnTaMoO6", "space_group": "P4_2nm", "property": "refractive index and optical absorption", "method": {"name": "r²SCAN+U by independent particles, moved to HSE06's gap, without excitons, local fields, phonons or spin–orbit coupling", "program": "dft", "known_error": "We have no test on magnets, and in our tests on 54 other crystals with direct gaps over 1.2 eV, it missed the refractive index measured below the gap by 3% on average."}, "notes": ["In a magnet one shift for all transitions is crude, and those within an ion's own shell, which colour many such crystals, are missing.", "Spin–orbit coupling, which is left out, may change the gap and this spectrum.", "The onsets share the error of HSE06's gap. In our tests on 44 magnetic insulators of 3d metals, HSE06 missed the measured gap, mostly an edge of absorption, by 0.7 eV on average, and was usually too wide.", "The remaining notes are on the crystal's structure and ground state.", "The gap in r²SCAN+U may be too narrow, but a U on Mo or W can also open a gap in a crystal that is really a metal.", "r²SCAN+U can choose the wrong magnetic order, or give one to a crystal that really has none."], "caution": "Some of these results are doubtful; see the notes after them.", "structure": {"cell": {"a": 4.704, "c": 9.413}, "sites": [["Mn", "2a", 0, 0, 0], ["Ta", "2a", 0, 0, 0.3401], ["Mo", "2a", 0, 0, 0.6674], ["O", "4c", 0.1888, 0.1888, 0.4999], ["O", "4c", 0.2076, 0.2076, 0.8238], ["O", "4c", 0.2142, 0.2142, 0.1812]], "relaxed_in": "r²SCAN+U (U = 1.7 eV on Mn and 2.7 eV on Mo)", "starting_structure": "a calculated one from the Alexandria database"}, "values": {"refractive_index_at_long_wavelengths": 2.53, "electronic_permittivity": 6.42, "refractive_index_at_589_nm": 3.25, "refractive_index_at_589_nm_by_polarisation": {"across c": 3.55, "along c": 2.55}, "birefringence_at_long_wavelengths": 0.2, "birefringence_at_589_nm": 1.007, "abbe_number": null, "onset_of_direct_absorption_at_1_per_μm_eV": 1.9, "onset_above_band_gap_eV": 0.12, "onset_of_direct_absorption_at_10_per_μm_eV": 2.13, "direct_absorption_at_589_nm_per_μm": 6.9, "efficiency_of_an_ideal_solar_cell_0.5_μm_thick_by_direct_absorption_percent": 22.6}, "ground_state": {"method": "r²SCAN+U", "program": "dft", "energy_above_hull_meV_per_atom": 41, "magnetic_order": "antiferromagnetic"}, "notes_on_the_results": {"notes": ["Every transition is moved up by 0.84 eV, which makes the least direct gap 1.90 eV, as in HSE06. The band gap in HSE06 is 1.78 eV, and without phonons nothing is absorbed between the two.", "The transition across r²SCAN+U's least direct gap is weak: its Kane energy 2|p|²/m is 0.01 eV, as a mean over polarisations (0.02 across c and 0.00 along c). The first transition at that point whose mean Kane energy is 1 eV or more lies 2.88 eV higher.", "The polarisations' onsets lie close together: their spread, from where one reaches 1 per μm to where all do, is 0.04 eV.", "Up to 9 eV, the mean ε₂, smoothed, has peaks of 6.8 at 2.4 eV, 4.8 at 4.2 eV, 6.1 at 5.3 eV and 5.3 at 6.9 eV.", "Light of 589 nm lies above the direct gap, so the index there is the real part of a complex one, which we haven't tested and which can change fast with the wavelength. The mean index doesn't rise from 656 nm to 486, where it is 3.02 and 2.22, so it has no Abbe number.", "Sunlight (AM1.5G) offers 20.2 mA/cm² above the band gap of 1.78 eV, of which a film 500 nm thick on a mirror, with no reflection at its front, absorbs 16.6 by direct transitions. With only the radiative loss of a perfect absorber with that gap, a film's efficiency would be 22.6%.", "HSE06 can hold up moments and open a false gap in a compound of a 4d or 5d metal that is really a metal, as many ruthenates and molybdates are."]}, "run_times": {"this_property": ["HSE06 single point with band energies (36 atoms, 32 k-points, bands at 3 k-points, spin-polarised): 2.1 min on 32 vCPUs (AMD EPYC).", "r²SCAN+U single point with independent-particle optics, 2 runs (36 atoms, 100 k-points, spin-polarised): 55 s (1 k-point for the optics, 105 empty bands) and 22 min (156 empty bands) on 16 vCPUs (AMD EPYC).", "Together these used 7.2 vCPU-hours."]}}